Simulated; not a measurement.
{"property": "adsorption energy", "adsorbate": "WF6", "adsorbate_name": "tungsten hexafluoride", "adsorbate_formula": "F6W", "surface": "bare W(110)", "series": ["Adsorption of compounds of W on bare W(110), changing the ligands", "Adsorption of the compounds MF6 on bare W(110), changing the central atom M", "Adsorption of WF6 on the close-packed faces of bare metals, changing the metal", "Adsorption of WF6 on the metals, nitrides and oxides that meet in selective deposition, changing the surface"], "definition": "The energy of the slab with one adsorbate, less those of the relaxed clean slab and the free adsorbate, so that a negative one means binding. It has no zero-point, thermal or spin–orbit term.", "method": "Plane-wave PAW DFT, with a dipole correction and Gaussian smearing of 0.2 eV, extrapolated to none. r²SCAN+rVV10 relaxed the slabs at a cutoff of 570 eV with a Γ-centred 3×3 mesh. rev-vdW-DF2 and vdW-DF2 each relaxed the lowest structure and its references again, with no search of its own (so a looser form may be lower in it) and with the slab scaled to its own lattice, at 510 eV (570 for vdW-DF2). The free adsorbate is in a box, at Γ with 0.01 eV of smearing. The DFT code's cutoffs are the middle of a smooth edge, and its single points have its search for lower electronic states. The slab's runs have no spin, and that with the adsorbate was tested for a magnetic state.", "slab": "The slab was cut from the bulk crystal, with 4 atomic layers. The lowest 2 are held at the bulk's places. Its cell has 64 W, and one adsorbate on one side, which is 0.88 per nm².", "search": "The learned potential PET-MAD with D3 and another learned potential proposed poses from 240 starts and 48 further moves. DFT took a few steps in 10 trials, and went on to relax 5. The search was for the whole molecule, and didn't look for its reactions, whose products may lie much lower. Starts were put in contact, so a barrier may lie between the gas and a structure here.", "known_errors": "Against 16 measured energies of NH₃ and small organic molecules on Cu, Ag, Au and Pt, r²SCAN+rVV10 failed our check. It missed them by 0.22 eV on average (31% of their mean), always binding too strongly, and changes between like cases by 0.22 eV (42%). The other methods' errors in the energies were 11% in rev-vdW-DF2, 34% in vdW-DF2 and 55% in RPBE (4 cases). None of those adsorbates had F or W. Against the RPA on its own structures, on Cu, Ru, Mo and TiN, r²SCAN+rVV10 bound molecules more strongly by 0.42 eV on average (44%, in 38 cases), and atoms and radicals by 0.45 eV (12%, in 17). rev-vdW-DF2 did so by 21% and 13%. In 70 random cases, two searches that were at least as thorough as this one differed by over 0.05 eV in five (by up to 1.2 eV, or about 50%), and in a sixth only one of them found a minimum with the molecule whole. So a lower structure is missed in a few per cent or more. In 25 cases, 1.3 to 2 times the area moved the energy by 0.02 eV on average (1%), and 0.19 at most. On ten metallic faces two more held layers moved CO's and O's energies by 0.06 eV on average (2%), and by 0.13 at most.", "adsorption_energy_eV": {"r²SCAN+rVV10": -2.19, "rev-vdW-DF2": -1.69, "vdW-DF2": -1.39}, "agreement": "The 3 functionals agree on the sign. They span 0.80 eV, or 37% of r²SCAN+rVV10's value.", "lower_product_from_another_start": {"about": "So in r²SCAN+rVV10 the whole adsorbate is at best metastable. The barrier to this wasn't calculated and may be high, and other products may lie lower.", "binding": "It is split into F5W (bonded to the surface's W) and F (bonded to the surface's W). Within the adsorbate 1 W–F bond opened.", "energy_from_the_same_zero_eV": {"r²SCAN+rVV10": -3.69, "rev-vdW-DF2": -3.1, "vdW-DF2": -2.54}}, "log10_of_the_desorption_rate_per_s": {"about": "Only an estimate, which takes the binding energy for the barrier. Its prefactor of 1e16 per second is assumed, and could be off by two or three powers of ten. Each 0.1 eV of error in the energy is about another, and r²SCAN+rVV10 mostly binds too strongly, so the true rate is probably higher, and may lie outside the range. A reaction may come first.", "150 °C": {"r²SCAN+rVV10": -10, "range_over_the_functionals": [-10, -1]}, "300 °C": {"r²SCAN+rVV10": -3, "range_over_the_functionals": [-3, 4]}}, "in_r²SCAN+rVV10": {"geometry": {"about": "A bond here is a distance within 0.4 Å of the sum of two covalent radii, or 0.3 Å with H.", "binding": "3 of its F are each bonded to 1 W of the surface.", "bonds_to_the_surface": {"adsorbate F (which had bonds to 1 W) to surface W": {"ang": [2.1, 2.1, 2.11], "bond_index_ICOBI": [0.3, 0.3, 0.29]}}, "height_of_its_lowest_F_over_the_outermost_W_ang": 2.07, "its_most_changed_bonds_free_and_adsorbed_ang": {"W–F": [[1.838, 2.054], [1.838, 2.052], [1.838, 2.051], [1.838, 1.873]]}, "largest_move_in_the_slab_but_for_H_ang": {"W": 0.14}, "shortest_distance_to_its_periodic_images_ang": 7.47}, "parts_of_the_energy_eV": {"straining_the_slab": 0.28, "straining_the_adsorbate": 3.3, "joining_the_two_in_those_shapes": -5.77}, "rVV10's_term_within_the_whole_eV": -0.52, "bader_charges_e": {"net_on_the_adsorbate's_atoms": -1.28, "at_its_closest_bonds_before_and_after": {"adsorbate F (which had bonds to 1 W)": [-0.58, -0.72], "surface W": [-0.06, 0.29]}}, "dipole_of_the_free_adsorbate_debye": 0.0, "work_function_clean_and_covered_eV": [4.99, 5.54], "d_band_centre_of_the_clean_site_from_the_fermi_level_eV": {"W": 0.0}, "other_relaxed_structures": [{"binding": "3 of its F are each bonded to 1 W of the surface.", "closest_bonds": ["adsorbate F (which had bonds to 1 W) to surface W, 2.07 Å", "adsorbate F (which had bonds to 1 W) to surface W, 2.08 Å"], "energy_from_the_same_zero_eV": -2.09}], "structure": {"about": "In Å, from the slab's nearest atom, with z along the outward normal.", "cell_ang": [[10.951, 0.0, 0.0], [-3.65, 10.325, 0.0], [0.0, 0.0, 28.0]], "adsorbate": ["W 1.75 0.72 2.63", "F -0.19 0.51 2.02", "F 3.21 1.53 3.41", "F 3.34 -0.40 1.97", "F 1.48 -0.92 3.41", "F 1.30 2.63 2.02", "F 0.74 1.44 4.03"], "nearest_atoms_of_the_slab": ["W 0.00 0.00 0.00", "W 1.85 2.62 0.00", "W 2.68 0.07 0.03", "W 5.49 0.04 -0.13", "W 3.64 -2.57 -0.13", "W -0.96 2.64 -0.14", "W 0.91 5.21 -0.13", "W -2.76 0.02 -0.13", "W 4.57 2.62 -0.12", "W 0.90 -2.57 -0.12"]}}, "as_the_other_functionals_relaxed_it": {"rev-vdW-DF2": {"lattice_longer_by_percent": 0.3, "bond_from_its_F_to_W_ang": 2.11}, "vdW-DF2": {"lattice_longer_by_percent": 2.7, "bond_from_its_F_to_W_ang": 2.16}}, "orbital_levels_from_the_vacuum_eV": {"about": "An empty level within 1.2 eV of the vacuum is left out.", "r²SCAN+rVV10": {"free_adsorbate": {"highest_filled": -11.17, "lowest_empty": -5.23}}}, "runs_below": "They are those on the slab with its adsorbate, and any that ran out of memory. The references' had like inputs, and are left out with their warnings. The first steps were stopped after six on purpose, which the DFT code can call a failure.", "run_times": ["relaxations with a learned potential, and not DFT (71 atoms): 11 s on one shared H100.", "search for poses with the learned potential PET-MAD-S 1.6.0 and D3 (71 atoms): 533 s on 16 vCPUs (AMD EPYC).", "r²SCAN+rVV10 first steps from several poses in the DFT code, 3 runs (71 atoms): 857 to 1,466 s each on 8 vCPUs (AMD EPYC).", "r²SCAN+rVV10 relaxation, 3 runs (71 atoms): 304 to 860 s each on 8 vCPUs (AMD EPYC).", "r²SCAN+rVV10 single point (71 atoms): 1,270 s on 16 vCPUs (AMD EPYC).", "r²SCAN+rVV10 single point, 2 runs (71 atoms): 429 to 493 s each on 8 vCPUs (AMD EPYC).", "run in the DFT code that needed more memory: 329 s on 8 vCPUs (AMD EPYC).", "rev-vdW-DF2 relaxation, 2 runs (71 atoms): 266 to 322 s each on 8 vCPUs (AMD EPYC).", "rev-vdW-DF2 single point, 2 runs (71 atoms): 123 to 146 s each on 8 vCPUs (AMD EPYC).", "vdW-DF2 relaxation, 2 runs (71 atoms): 312 to 560 s each on 8 vCPUs (AMD EPYC).", "vdW-DF2 single point, 2 runs (71 atoms): 94 to 97 s each on 16 vCPUs (AMD EPYC)."]}